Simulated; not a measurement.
{"formula": "NiPdAl", "space_group": "P4/nmm", "property": "relaxed structure and formation energy", "method": {"name": "r²SCAN", "program": "dft", "known_error": "On alloys and other crystals with few anions or none in our tests, it missed measured formation enthalpies by 0.05 eV per atom and volumes by 1.5% on average. Its competing phases and elements may have used any of our builds. Put on one zero, their energies agreed within 0.13 meV per atom in nine of ten, but about one magnetic run in fifty ended in another state."}, "notes": ["A learned potential took the relaxation's first steps, and DFT finished it. No distortion of lower symmetry was looked for, except any that an order of spins or orbitals brings, so the crystal may be unstable against one.", "The hull is built from a list of measured and predicted phases of these elements, in the same method. Most of those were relaxed by a learned potential and then loosely by DFT, which in a few left the potential's cell as it was.", "In our tests the cohesive energies of 22 transition metals missed by 0.4 eV per atom on average, and a compound carries its elements' errors in proportion.", "The states at the Fermi level are averaged over about 0.1 eV.", "The formation energy is relative to ferromagnetic fcc Ni, fcc Pd (ferromagnetic in r²SCAN, unlike the real metal; the moments lower that metal by about 10 meV per Pd atom) and fcc Al.", "Our list of phases has no other structure of this formula, so none was compared."], "values": {"formation_energy_eV_per_atom": -0.58, "energy_above_hull_meV_per_atom": 92, "cohesive_energy_eV_per_atom": 4.69, "band_gap_eV": 0.0, "states_at_fermi_level_per_eV_per_atom": 0.46, "unenhanced_sommerfeld_coefficient_mJ_per_K2_per_mol_of_atoms": 1.08, "density_g_per_cm3": 8.07, "volume_Å3_per_atom": 13.18, "magnetic_order": "none", "dimensions_of_bonding": 3, "is_polar": false, "nearest_neighbours_Å": {"Ni–Al": 2.39, "Pd–Al": 2.5}, "neighbours": {"Ni": "4 Al at 2.39 Å, 4 Ni at 2.48 Å and 4 Pd at 2.89 Å [cuboctahedron]", "Pd": "5 Al (1 at 2.50 and 4 at 2.57 Å), 4 Ni at 2.89 Å and 4 Pd at 3.08 Å", "Al": "4 Ni at 2.39 Å and 5 Pd (1 at 2.50 and 4 at 2.57 Å)"}, "shortest_distances_of_other_pairs_Å": {"Al–Al": 3.51}, "lowest_mixture_of_other_formulas": [{"formula": "Ni2Al", "space_group": "Pmma", "share_of_atoms": 0.5, "formation_energy_eV_per_atom": -0.515, "structure_is_by_analogy": true}, {"formula": "Pd2Al", "space_group": "Pnma", "share_of_atoms": 0.5, "formation_energy_eV_per_atom": -0.828, "structure_is_from": "the Materials Project"}], "energy_above_that_mixture_meV_per_atom": 92}, "structure": {"origin_choice": 2, "cell": {"a": 3.506, "c": 6.434}, "sites": [["Ni", "2a", 0.75, 0.25, 0], ["Pd", "2c", 0.25, 0.25, 0.3575], ["Al", "2c", 0.25, 0.25, 0.7463]], "relaxed_in": "r²SCAN", "before_relaxation": {"source": "a calculated one from the Alexandria database", "space_group": "P4/nmm", "origin_choice": 2, "cell": {"a": 3.541, "c": 6.507}, "sites": [["Ni", "2a", 0.75, 0.25, 0], ["Pd", "2c", 0.25, 0.25, 0.3579], ["Al", "2c", 0.25, 0.25, 0.7459]]}}, "notes_on_the_results": {"notes": ["No lower state came from starting with parallel or opposed spins."]}, "run_times": {"relaxation_and_ground_state": ["The learned potential PET-OMat, first guess at the structure, which DFT may not use (6 atoms): 7 s on 4 vCPUs (Intel Xeon).", "r²SCAN single point, 12 runs: from 6 s (6 atoms, 384 k-points, light settings) to 17 s (12 atoms, 196 k-points, spin-polarised, light settings) on 4 vCPUs (AMD EPYC), summing to 2.0 min.", "r²SCAN single point (12 atoms, 192 k-points, spin-polarised, light settings): 9 s on 16 vCPUs (AMD EPYC).", "r²SCAN relaxation (6 atoms, 486 k-points, 6 steps): 13 s on 4 vCPUs (AMD EPYC).", "r²SCAN single point with band energies (6 atoms, 512 k-points, bands at 242 k-points): 13 s on 4 vCPUs (AMD EPYC).", "Together these used 13 vCPU-minutes."]}}